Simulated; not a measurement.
{"formula": "Bi12TiO20", "space_group": "I23", "property": "the elastic constants, and the bulk, shear and Young's moduli", "method": {"name": "small strains, starting from the crystal as relaxed in optB88-vdW", "program": "VASP 6.6.1", "run_in": "optB88-vdW", "as_run": ["VASP strained the relaxed crystal, in optB88-vdW."], "in_general": "The cell is strained slightly along each independent direction, its atoms are relaxed, and the elastic constants are read from the stresses, in the ground state's own method and magnetic order. The moduli are Hill's means for a dense polycrystal at 0 K. They say how a perfect crystal gives at first, and nothing of when it yields or breaks. Our DFT code, VASP or ABINIT gives the forces and stresses, and our own scripts fit the constants to them. Outside our DFT code they also relax the atoms, and they correct VASP's stress for its cutoff."}, "notes": ["VASP strained the relaxed crystal, in optB88-vdW."], "values": {"bulk_modulus_in_GPa": 59, "shear_modulus_in_GPa": 32, "Young's_modulus_in_GPa": 82}, "structure": {"cell": {"a": 10.247}, "sites": [["Bi", "24f", 0.0138, 0.1768, 0.3189], ["Ti", "2a", 0, 0, 0], ["O", "8c", 0.1931, 0.1931, 0.1931], ["O", "8c", 0.3965, 0.3965, 0.3965], ["O", "24f", 0.0124, 0.3677, 0.7532]], "relaxed_in": "optB88-vdW", "starting_structure": "a calculated one from the Materials Project"}, "notes_on_the_results": {"notes": ["Elastic constants in GPa (atoms relaxed under strains of about 1%): C₁₁ = 122, C₁₂ = 28.0, C₄₄ = 24.7.", "A polycrystal, by Hill's mean: bulk modulus 59.4 GPa, shear modulus 32.1 GPa, Young's modulus 81.6 GPa, Poisson's ratio 0.27."]}, "run_times": {"this_calculation": ["The learned potential PET-OMat, finite-difference Hessian to precondition DFT's relaxation, 3 runs (33 atoms): 6 to 11 s each on 4 vCPUs (AMD EPYC), summing to 28 s.", "VASP, optB88-vdW relaxation in a fixed cell for the elastic constants, 3 runs (33 atoms, 32 k-points): from 6.2 min (2 steps) to 18 min (4 steps) on 32 vCPUs, summing to 39 min.", "Together these used 21 vCPU-hours."]}}